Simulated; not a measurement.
{"film": "amorphous Sc₂O₃", "guest": "V", "charge": "+4", "method": "Plane-wave PAW DFT in our DFT code, at Γ, in fixed periodic cells with one added atom of the guest. Many starts were proposed by a learned potential, and r²SCAN found every structure here, with a cutoff of 330 eV, coarse grids and a held total spin. Energies are single points at those structures, with a free spin and the program's search for lower electronic states, in r²SCAN, r²SCAN+rVV10 and PBEsol at 570 eV, and in HSE06 and DD-PBE0 at 510 eV. (The cutoffs are smooth, and the program's warnings quote their upper ends, 10% higher.) Another method may prefer another site, spin or path than r²SCAN's. DD-PBE0 is PBE0 with 1/ε∞ of exact exchange, here 0.23. A full shell with a wide gap was tested for a magnetic state only in r²SCAN. There is no spin–orbit coupling, and no thermal or zero-point term. A cell's highest filled and lowest empty Kohn–Sham levels are given where they lie at the guest, shifted for its images, which can put them outside the gap.", "cells": "The film is modelled by 6 periodic cells, with no surface, which were chosen from 11 for a low energy and a wide gap. First the learned potential PET-MAD-S 1.6 quenched them from the melt at a median rate of about 300 K/ps, with springs to keep hot anions from pairing. r²SCAN, in an earlier build of our DFT code, then aged each by keeping whichever of over 100 local disturbances lowered it, and r²SCAN+rVV10 relaxed it to zero stress. This record uses 2 of them.", "check_against_measurements": "This film and charge haven't been checked. In the method's main check, which it missed, singly charged ions' barriers in SiO₂ and As₂Se₃ were about a quarter too low. Six looser comparisons were from 56% too low to 31% too high, and four disputed or doubtful measurements were missed by factors of 2 to 9.", "known_errors": "Cells' barriers scatter by a median 21% of their mean. A missed chain leaves a barrier too high, and a missed site too low. Searched twice as hard from another seed, 11 barriers under 2.8 eV moved by a mean of 7% (37% at worst). Higher ones are usually too high: 11 moved by a mean of 12% (39% at worst), mostly downwards. The RPA, at r²SCAN's structures, differed from 113 full shells' barriers by a mean of 4%, and VASP's r²SCAN from 14 barriers by 1%. In cells four times as large, 9 barriers at charge +1 moved by a mean of 1.4%, and 3 other saddles weren't found again. Real films have rarer and deeper traps, and other defects, than a few small cells do.", "film_alone": {"atoms_in_a_cell": {"O": 63, "Sc": 42}, "density_g_per_cm3": 3.88, "r²SCAN_permittivity_at_Γ_as_a_median_of_three_cells": {"static": 20.17, "optical": 4.29}, "gap_at_Γ_eV": {"r²SCAN": 4.35, "r²SCAN+rVV10": 4.34, "PBEsol": 3.83, "HSE06": 5.58, "DD-PBE0": 6.14}}, "definitions": "A cell's barrier is the highest top on the lowest chain of hops found that takes the guest from its lowest site to a site at least 10 Å away, and counts from the lowest site. The search, in r²SCAN, pulled the guest from the low sites in many directions, ran elastic bands between some of them, converged the saddles that mattered, and relaxed to both sides of each. The other methods were run only at the first site and r²SCAN's one or two highest tops, so they can miss their own highest. It's that atom's own barrier, with no field and no other defect. The charge is the whole cell's, and the barrier has no correction for its images. The film's strain energy is that of its atoms as they stand, with the guest taken away, over the untouched film. Its lasting change compares the last site with the first, each emptied and relaxed. Two of the film's atoms count as bonded up to 0.33 Å over their covalent radii's sum, unless both are Si, Ge, B or P and they share two or more N, O or C neighbours. A bond is listed as broken or made only if their distance also changes by over 0.5 Å, and a metal's contacts with metals, Si or Ge aren't listed.", "this_charge's_mean_energy_over_the_stablest_at_mid-gap_eV": {"r²SCAN": 0.0, "HSE06": 0.09}, "mean_barrier_eV": {"r²SCAN": 4.06, "r²SCAN+rVV10": 4.08, "PBEsol": 3.52, "HSE06": 4.12, "DD-PBE0": 4.12}, "methods_spread_percent_of_r²SCAN's": 15, "methods_agree_on_the_cells'_order": true, "rates": {"about": "log₁₀ of the rate a second of such a move, from each method's mean barrier, with an assumed prefactor of 10¹³ a second, no field, and the film and the charge unchanged. An error of 0.2 eV is 1.5 powers of ten at 400 °C.", "100 °C": {"r²SCAN": -41.8, "r²SCAN+rVV10": -42.1, "PBEsol": -34.5, "HSE06": -42.6, "DD-PBE0": -42.6, "r²SCAN's_slowest_and_fastest_cells": [-43.4, -40.1]}, "400 °C": {"r²SCAN": -17.4, "r²SCAN+rVV10": -17.5, "PBEsol": -13.4, "HSE06": -17.8, "DD-PBE0": -17.8, "r²SCAN's_slowest_and_fastest_cells": [-18.3, -16.5]}}, "by_cell": {"cell 1": {"search": "5 paths that a learned potential proposed, 175 pulls and 5 bands met 153 sites and 29 converged saddles, in 8,696 force calls, of which the last 4,624 gained little or nothing.", "barrier_eV": {"r²SCAN": 4.18, "r²SCAN+rVV10": 4.19, "PBEsol": 3.68, "HSE06": 4.31, "DD-PBE0": 4.3}, "r²SCAN": {"lowest_site": {"film's_bonds_changed": {"broken": {"Sc–O": 12}, "made": {"Sc–O": 9}}, "neighbours_Å": "O 1.80, O 1.84, O 1.84, O 1.90, O 1.95, O 2.54", "guest's_Bader_charge_e": 2.14, "cell's_moment_μB": 1.0, "guest's_Hirshfeld_moment_μB": 0.88, "highest_filled_level": {"over_the_film's_valence_edge_eV": 0.97, "share_on_the_guest": 0.7}, "lowest_empty_level": {"over_the_film's_valence_edge_eV": 2.04, "share_on_the_guest": 0.71}, "film's_strain_energy_eV": 8.45, "atoms_within_3.6_Å_of_the_guest_xyz": "O -1.20 -1.01 0.88; O -0.68 1.66 -0.41; O 1.39 -1.20 0.15; O -0.63 -0.69 -1.66; O 0.53 0.72 1.73; O 1.84 0.70 -1.61; Sc -0.96 -0.29 2.77; Sc 0.48 -2.80 -0.81; Sc 2.43 -0.17 1.77; Sc 0.73 2.45 -1.74; Sc -2.14 1.12 -2.07; Sc 0.77 2.74 1.48; Sc 0.83 -0.38 -3.09; Sc -2.81 -2.07 0.21"}, "highest_top": {"distance_from_the_lowest_site_Å": 1.5, "film's_bonds_changed_since_then": {"broken": {"Sc–O": 8}, "made": {"Sc–O": 9}}, "neighbours_Å": "O 1.71, O 1.75, O 1.93, O 1.94, O 2.20, O 2.32", "guest's_Bader_charge_e": 2.06, "cell's_moment_μB": 1.0, "guest's_Hirshfeld_moment_μB": 0.87, "highest_filled_level": {"over_the_film's_valence_edge_eV": 0.34, "share_on_the_guest": 0.64}, "lowest_empty_level": {"over_the_film's_valence_edge_eV": 2.25, "share_on_the_guest": 0.55}, "film's_strain_energy_eV": 11.52, "atoms_within_3.6_Å_of_the_guest_xyz": "O 1.47 -0.32 -0.82; O -1.72 0.16 0.27; O 0.41 1.89 0.04; O 0.36 0.04 1.90; O 0.28 -2.17 0.25; O -0.57 0.39 -2.22; Sc 0.15 -1.80 -1.90; Sc 2.32 1.05 0.89; Sc -1.45 1.06 2.05; Sc 0.25 2.31 -2.05; Sc 1.08 -2.01 2.22; Sc -3.19 -0.92 -0.60; O -1.84 -1.88 -2.15; O 2.79 -0.95 1.72; O 1.84 1.36 -2.72"}, "hops": [{"top_eV": 4.18, "neighbours_at_the_top_Å": "O 1.71, O 1.75, O 1.93, O 1.94, O 2.20, O 2.32", "next_site_eV": 1.18, "neighbours_there_Å": "O 1.80, O 1.85, O 1.89, O 1.92, O 1.98", "guest_moves_Å": 2.9, "film's_largest_move_Å": 2.8, "lesser_sites_passed": 1}, {"top_eV": 4.09, "neighbours_at_the_top_Å": "O 1.77, O 1.77, O 1.80, O 1.91, O 2.65", "next_site_eV": 1.22, "neighbours_there_Å": "O 1.76, O 1.85, O 1.87, O 2.01, O 2.04, O 2.12", "guest_moves_Å": 3.3, "film's_largest_move_Å": 1.1, "lesser_sites_passed": 6}, {"top_eV": 3.13, "neighbours_at_the_top_Å": "O 1.70, O 1.83, O 1.84, O 1.84, O 2.48", "next_site_eV": 2.36, "neighbours_there_Å": "O 1.68, O 1.87, O 1.92, O 1.93, O 2.13", "guest_moves_Å": 3.0, "film's_largest_move_Å": 1.1, "lesser_sites_passed": 3}, {"top_eV": 3.36, "neighbours_at_the_top_Å": "O 1.68, O 1.88, O 1.94, O 1.95, O 2.49, O 2.70", "next_site_eV": 0.98, "neighbours_there_Å": "O 1.77, O 1.85, O 1.86, O 1.90, O 2.11", "guest_moves_Å": 1.8, "film's_largest_move_Å": 0.9}, {"top_eV": 1.8, "neighbours_at_the_top_Å": "O 1.72, O 1.76, O 1.89, O 2.21, O 2.30", "next_site_eV": 0.63, "neighbours_there_Å": "O 1.77, O 1.78, O 1.78, O 1.84", "guest_moves_Å": 1.6, "film's_largest_move_Å": 0.7, "lesser_sites_passed": 1}, {"top_eV": 2.27, "neighbours_at_the_top_Å": "O 1.78, O 1.79, O 1.80, O 1.98, O 2.39", "next_site_eV": 1.82, "neighbours_there_Å": "O 1.74, O 1.84, O 1.87, O 1.95, O 2.08, O 2.40", "guest_moves_Å": 2.0, "film's_largest_move_Å": 0.5, "lesser_sites_passed": 1}], "film's_bonds_changed_at_the_end": {"broken": {"Sc–O": 11}, "made": {"Sc–O": 14}}, "lasting_change_in_the_film_eV": -1.73}}, "cell 2": {"search": "4 paths that a learned potential proposed, 209 pulls and 5 bands met 173 sites and 35 converged saddles, in 11,099 force calls, of which the last 5,101 gained little or nothing.", "barrier_eV": {"r²SCAN": 3.94, "r²SCAN+rVV10": 3.97, "PBEsol": 3.36, "HSE06": 3.94, "DD-PBE0": 3.94}, "r²SCAN": {"lowest_site": {"film's_bonds_changed": {"broken": {"Sc–O": 20}, "made": {"Sc–O": 24}}, "neighbours_Å": "O 1.71, O 1.84, O 1.89, O 2.00, O 2.06", "guest's_Bader_charge_e": 2.13, "cell's_moment_μB": 1.0, "guest's_Hirshfeld_moment_μB": 0.88, "highest_filled_level": {"over_the_film's_valence_edge_eV": 1.23, "share_on_the_guest": 0.67}, "lowest_empty_level": {"over_the_film's_valence_edge_eV": 2.65, "share_on_the_guest": 0.67}, "film's_strain_energy_eV": 9.45, "atoms_within_3.6_Å_of_the_guest_xyz": "O -1.15 -0.83 -0.96; O 0.62 -0.79 1.54; O 0.97 1.60 0.23; O -1.45 1.14 0.79; O 1.55 -0.65 -1.18; O -0.03 1.89 -2.18; Sc 1.97 1.28 -1.71; Sc -1.06 2.68 -0.42; Sc 2.10 -2.24 0.00; Sc -3.05 0.02 0.76; O -2.16 -1.63 1.71; Sc 1.54 0.61 2.77; Sc -0.31 -2.46 2.57"}, "highest_top": {"distance_from_the_lowest_site_Å": 4.5, "film's_bonds_changed_since_then": {"broken": {"Sc–O": 11}, "made": {"Sc–O": 11}}, "neighbours_Å": "O 1.73, O 1.75, O 1.79, O 1.89", "guest's_Bader_charge_e": 1.98, "cell's_moment_μB": 1.0, "guest's_Hirshfeld_moment_μB": 0.81, "highest_filled_level": {"over_the_film's_valence_edge_eV": 1.04, "share_on_the_guest": 0.63}, "lowest_empty_level": {"over_the_film's_valence_edge_eV": 2.14, "share_on_the_guest": 0.63}, "film's_strain_energy_eV": 10.82, "atoms_within_3.6_Å_of_the_guest_xyz": "O -1.41 0.97 -0.25; O 0.23 0.44 1.68; O 1.43 0.85 -0.65; O 0.32 -1.80 0.49; Sc 0.47 2.53 0.68; Sc -0.74 -1.38 2.28; Sc 2.22 -0.85 -1.67; O 0.47 -1.45 -2.49; O -2.34 -1.58 1.09; Sc -3.06 -0.39 -0.51; Sc -0.50 -2.94 -1.07; O -2.13 -1.85 -1.72; O 3.07 -1.78 -0.11"}, "hops": [{"top_eV": 3.05, "neighbours_at_the_top_Å": "O 1.68, O 1.77, O 1.81, O 2.59, O 2.61, O 2.77", "next_site_eV": 1.43, "neighbours_there_Å": "O 1.68, O 1.83, O 1.95, O 2.06, O 2.10", "guest_moves_Å": 2.0, "film's_largest_move_Å": 1.7, "lesser_sites_passed": 4}, {"top_eV": 3.94, "neighbours_at_the_top_Å": "O 1.73, O 1.75, O 1.79, O 1.89", "next_site_eV": 2.77, "neighbours_there_Å": "O 1.75, O 1.79, O 1.82, O 1.87, O 2.35", "guest_moves_Å": 3.3, "film's_largest_move_Å": 2.8, "lesser_sites_passed": 2}, {"top_eV": 3.15, "neighbours_at_the_top_Å": "O 1.76, O 1.82, O 1.84, O 2.10, O 2.22, O 2.27", "next_site_eV": 2.07, "neighbours_there_Å": "O 1.77, O 1.85, O 1.88, O 1.92, O 2.00", "guest_moves_Å": 1.5, "film's_largest_move_Å": 1.5, "lesser_sites_passed": 3}, {"top_eV": 3.09, "neighbours_at_the_top_Å": "O 1.79, O 1.81, O 1.88, O 1.95, O 2.31, O 2.34", "next_site_eV": 1.65, "neighbours_there_Å": "O 1.76, O 1.89, O 1.91, O 1.96, O 2.04, O 2.08", "guest_moves_Å": 2.5, "film's_largest_move_Å": 1.2, "lesser_sites_passed": 2}, {"top_eV": 3.83, "neighbours_at_the_top_Å": "O 1.69, O 1.85, O 1.89, O 2.00, O 2.23, O 2.67", "next_site_eV": 1.8, "neighbours_there_Å": "O 1.75, O 1.77, O 1.79, O 1.91", "guest_moves_Å": 3.0, "film's_largest_move_Å": 1.7, "lesser_sites_passed": 2}, {"top_eV": 3.52, "neighbours_at_the_top_Å": "O 1.67, O 1.73, O 1.77, O 2.51, Sc 2.71", "next_site_eV": 3.18, "neighbours_there_Å": "O 1.74, O 1.76, O 1.77, O 1.93", "guest_moves_Å": 1.2, "film's_largest_move_Å": 0.6}], "film's_bonds_changed_at_the_end": {"broken": {"Sc–O": 22}, "made": {"Sc–O": 17}}, "lasting_change_in_the_film_eV": 0.9}}}, "doubts": ["Some of these results are doubtful; see the notes after them."], "notes_on_the_results": {"doubts": ["In cell 2 the guest leaves the film damaged, so a lower way probably exists, which may be a collective one."]}, "run_times": ["further relaxations at one charge, in r²SCAN at the searches' cutoff, in our DFT code, 2 runs (106 atoms): 139 to 172 s each on one H100.", "a stretch of the search for hops, in r²SCAN at the searches' cutoff, in our DFT code, 4 runs (106 atoms): 720 to 1,567 s each on one H100.", "searches for saddles and their ends with a learned potential, and not DFT, 4 runs (106 atoms): 323 to 353 s each on one shared H100.", "saddles from proposed paths, in r²SCAN at the searches' cutoff, in our DFT code, 2 runs (106 atoms): 228 to 249 s each on one H100.", "single points in r²SCAN, with the search for lower states, in our DFT code, 8 runs (105 to 106 atoms): 138 to 954 s each on 8 vCPUs (AMD EPYC 9755).", "single points in r²SCAN, then r²SCAN+rVV10, then PBEsol, with the search for lower states, in our DFT code, 6 runs (106 atoms): 204 to 517 s each on 8 vCPUs (AMD EPYC 9755).", "single points in HSE06, then DD-PBE0, with the search for lower states, in our DFT code, 6 runs (106 atoms): 25 to 43 s each on one H100.", "relaxations of the film with the guest taken out, in r²SCAN at the searches' cutoff, in our DFT code, 2 runs (105 atoms): 255 to 520 s each on 4 vCPUs (AMD EPYC 9755)."]}